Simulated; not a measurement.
{"what": "The passage of one Bi atom through monolayer 1H-MoSe₂ with one Mo vacancy.", "series": ["Metals through monolayer 1H-MoSe₂ with one Mo vacancy (the metal changes)", "Bi through openings in monolayer 1H-MoSe₂ (the opening changes)", "Bi through sheets with one metal vacancy (the sheet changes)"], "method": "Plane-wave PAW DFT in our DFT code, with a smooth cutoff about 450 eV, Gaussian smearing of 0.01 eV, a dipole correction and a search for lower electronic states at each minimum and top. Structures, and every value that names no other method, are from r²SCAN+rVV10 on Γ alone, at its own lattice constant. The values of HSE06+rVV10, rev-vdW-DF2, RPBE are single points at those structures, and not their own minima or saddles. HSE06's rVV10 has our DFT code's own fitted damping. RPBE has no dispersion. Each value under energies includes the change that r²SCAN+rVV10 gave on a Γ-centred 3×3 k-mesh. The periodic cell is neutral, with one guest, and the sheet free-standing, with no substrate, metal film or field. Energies are static, with no zero-point or thermal terms, and with collinear spin and no spin–orbit coupling.", "search": "The learned potential PET-MAD-S 1.6 proposed the structures: it dropped the atom on up to ten spots of each face (or of one, where they're alike) and put it at 16 random places in the sheet, all within 2.5 Å of the defect's middle, and relaxed 2 ways through, of which 1 had its minima relaxed in DFT. The minima and tops given here were then relaxed in r²SCAN+rVV10, with every atom free and the cell fixed, the tops by a climbing elastic band. The atom was also dropped into the widest channel in r²SCAN+rVV10 itself. The path is the lowest over all those hops, which may be joined through copies by symmetry. Hops that looked far lower than the highest weren't climbed. No path was tried on which the atom stays behind in place of one of the sheet's, so a lower route may exist.", "lab_check": "The barriers are unchecked, as we found no measured one for a metal's passage through a known opening. Against related measurements, mostly on supported sheets or bulk crystals, r²SCAN+rVV10 missed two of our marks. Taking a top under the free atom's energy plus 0.3 eV as passable, it gave 4 of 5 reported outcomes (3 of them inferred with DFT's help), but not the only one that was blocked, Au at bilayer silica. For K on graphene it gave a binding 46% (0.46 eV) stronger, and a height just over 7% lower, than those on graphite, against marks of 25% and 7%. It met our marks on 6 bond lengths in graphene's holes (1.2% off on average; 4 are EXAFS fits of N-doped carbon powders) and on adatoms' sites and magnetism (5 of 6 right, but not Co's site).", "known_errors": "The search can miss a lower path or minimum. A second one, with other random starts and twice the effort, moved 5 of 58 random cases' barriers by over 0.1 eV: one down by 0.4 eV (53%), and four up by 8 to 14%. Another learned potential led DFT to a barrier over 0.1 eV lower in 2 of 27 (by 4 to 5%), and to such a deeper minimum in 1 of 28 (by 7% of its binding). Cells about twice as large moved 10 barriers by 0.05 eV on average (1.5% of their mean, but 45% of the smallest), and their binding energies by up to 7%, though the cases that depend most on the k-mesh weren't among them. In 4 cases VASP, on the same structures, differed by up to 0.02 eV in the barrier (at most 8%) and up to 0.13 eV in the binding energy (29% of that one).", "definitions": "A minimum counts if the guest has pulled none of the sheet's atoms from its place and lies within 3.3 Å of the defect's axis, or else only where no other was found. A landing is the lowest such one that an atom dropped from that side relaxed into, which can lie within the sheet, or at which the proposed paths stopped at over 2.2 Å from the middle on that side, if the way from there has the same top. A barrier is the path's top over that landing, so it leaves out the energy to get away again afterwards. The binding energy is the free atom's and the empty sheet's, less that of the deepest minimum that counts, which needn't lie on the path. A height is over the sheet's middle plane, as that lies about the atom. The solid metal is rhombohedral Bi.", "empty_sheet": {"cell": "Mo26Se54", "unstrained_lattice_constant_A": 3.304, "faces_are_alike": true, "widest_straight_channel_radius_to_the_nuclei_A": 1.9, "cell_moment_muB": {"r²SCAN+rVV10": 4.0, "HSE06+rVV10": 4.0, "rev-vdW-DF2": 4.0, "RPBE": 4.0}, "highest_filled_and_lowest_empty_level_from_the_upper_vacuum_eV": {"r²SCAN+rVV10": [-5.33, -4.96], "HSE06+rVV10": [-5.62, -4.79]}, "about": "This is the lowest form that was found from starts near the plain cut. One whose atoms have hopped to other sites could be lower.", "largest_move_as_the_opening_relaxed_A": 0.11}, "free_atom_moment_muB": {"r²SCAN+rVV10": 3.0, "HSE06+rVV10": 3.0, "rev-vdW-DF2": 3.0, "RPBE": 3.0}, "outcome": "A trap lies on the path, out of which the atom has to climb about 2.3 eV in r²SCAN+rVV10, more than the barrier from above. In r²SCAN+rVV10 the cell's moment is 3 μB at the upper landing and 1 at the top, so the barrier assumes that the spin changes freely on the way. In r²SCAN+rVV10 the opening holds the atom 3.2 eV more tightly than the perfect sheet does, so getting away costs more than passing.", "energies": {"barrier_from_above_eV": {"r²SCAN+rVV10": 1.29, "HSE06+rVV10": 1.22, "rev-vdW-DF2": 1.23, "RPBE": 1.38}, "binding_energy_eV": {"r²SCAN+rVV10": 3.49, "HSE06+rVV10": 4.36, "rev-vdW-DF2": 3.62, "RPBE": 2.5}, "top_over_the_free_atom_eV": {"r²SCAN+rVV10": -1.2, "HSE06+rVV10": -1.77, "rev-vdW-DF2": -1.36, "RPBE": -0.36}, "top_over_the_deepest_minimum_eV": {"r²SCAN+rVV10": 2.3, "HSE06+rVV10": 2.59, "rev-vdW-DF2": 2.26, "RPBE": 2.14}, "deepest_minimum_over_the_solid_metal_eV": {"r²SCAN+rVV10": -0.95}, "top_over_the_solid_metal_eV": {"r²SCAN+rVV10": 1.35}, "deepest_minimum_over_an_adatom_on_the_perfect_sheet_eV": {"r²SCAN+rVV10": -3.16, "HSE06+rVV10": -3.97, "rev-vdW-DF2": -3.23, "RPBE": -2.54}, "top_over_an_adatom_on_the_perfect_sheet_eV": {"r²SCAN+rVV10": -0.87, "HSE06+rVV10": -1.38, "rev-vdW-DF2": -0.96, "RPBE": -0.4}}, "agreement": {"barrier_from_above": "The 4 functionals span 0.16 eV (12% of r²SCAN+rVV10's value), and agree on the sign.", "binding_energy": "The 4 functionals span 1.86 eV (53% of r²SCAN+rVV10's value), and agree on the sign.", "top_over_the_free_atom": "The 4 functionals span 1.41 eV (118% of r²SCAN+rVV10's value), and agree on the sign."}, "landing_from_above": {"height_A": 2.83, "nearest_neighbours_A": {"Se": [2.62, 2.62, 2.62]}, "guest_hirshfeld_moment_muB": 0.06, "guest_bader_charge_e": 0.88, "largest_move_of_a_sheet_atom_A": 0.69, "cell_moment_muB": {"r²SCAN+rVV10": 3.0, "HSE06+rVV10": 1.0, "rev-vdW-DF2": 3.0, "RPBE": 3.0}, "highest_filled_and_lowest_empty_level_from_the_upper_vacuum_eV": {"r²SCAN+rVV10": [-4.86, -4.34], "HSE06+rVV10": [-5.17, -4.33]}}, "deepest_minimum": {"height_A": 0.0, "nearest_neighbours_A": {"Se": [2.75, 2.75, 2.75, 2.75, 2.82, 2.82]}, "guest_hirshfeld_moment_muB": 0.01, "guest_bader_charge_e": 1.1, "largest_move_of_a_sheet_atom_A": 0.39, "cell_moment_muB": {"r²SCAN+rVV10": 1.0, "HSE06+rVV10": 1.0, "rev-vdW-DF2": 1.0, "RPBE": 1.0}, "highest_filled_and_lowest_empty_level_from_the_upper_vacuum_eV": {"r²SCAN+rVV10": [-5.27, -4.94], "HSE06+rVV10": [-5.49, -4.79]}}, "top_of_the_path": {"height_A": 1.83, "nearest_neighbours_A": {"Se": [2.62, 2.62, 2.62]}, "guest_hirshfeld_moment_muB": 0.62, "guest_bader_charge_e": 0.74, "largest_move_of_a_sheet_atom_A": 0.92, "cell_moment_muB": {"r²SCAN+rVV10": 1.0, "HSE06+rVV10": 1.0, "rev-vdW-DF2": 1.0, "RPBE": 1.0}, "highest_filled_and_lowest_empty_level_from_the_upper_vacuum_eV": {"r²SCAN+rVV10": [-4.9, -4.57], "HSE06+rVV10": [-5.1, -4.41]}, "energy_of_bending_the_sheet_alone_eV": 1.88}, "path": {"about": "From above to below, in r²SCAN+rVV10, without the finer mesh. Energies count from the landing from above, and the images' include the smearing's entropy.", "steps": [{"minimum_eV": 0.0, "height_A": 2.83, "nearest_neighbours_A": {"Se": [2.62, 2.62, 2.62]}}, {"hop": "climbed", "top_eV": 1.33, "images_height_A": [2.83, 2.46, 1.83, 0.81, 0.3, 0.0], "images_eV": [0.0, 0.28, 1.33, -0.18, -0.82, -0.99], "images_cell_moment_muB": [3.0, 3.0, 1.0, 1.0, 1.0, 1.0]}, {"minimum_eV": -0.99, "height_A": 0.0, "nearest_neighbours_A": {"Se": [2.75, 2.75, 2.75, 2.75, 2.82, 2.82]}}, {"hop": "a copy of another by symmetry", "top_eV": 1.33, "images_height_A": [-0.0, -0.3, -0.81, -1.83, -2.46, -2.83], "images_eV": [-0.99, -0.82, -0.18, 1.33, 0.28, 0.0], "images_cell_moment_muB": [1.0, 1.0, 1.0, 1.0, 3.0, 3.0]}, {"minimum_eV": 0.0, "height_A": -2.83, "nearest_neighbours_A": {"Se": [2.62, 2.62, 2.62]}}], "crosses_this_far_from_the_axis_A": 0.1}, "structures": {"about": "Cartesian positions in Å, from r²SCAN+rVV10, of the guest and of 24 of the sheet's atoms about its way.", "cell": [[14.866, 8.583, 0.0], [-14.866, 8.583, 0.0], [0.0, 0.0, 17.0]], "empty": ["Mo 3.31 0.01 0.00", "Se 4.94 -0.96 1.66", "Se 4.94 -0.96 -1.66", "Se -3.25 1.88 1.64", "Se -3.25 1.88 -1.64", "Se 1.57 -0.91 1.59", "Se 1.57 -0.91 -1.59", "Mo -1.61 2.92 0.00", "Se 0.03 1.91 1.59", "Se 0.03 1.91 -1.59", "Se -1.64 4.80 1.67", "Mo 1.69 2.92 0.00", "Se 3.31 1.91 1.66", "Se 3.31 1.91 -1.66", "Mo -1.68 -2.93 0.00", "Se 0.00 -3.82 1.66", "Se 0.00 -3.82 -1.66", "Mo 1.65 -2.88 0.00", "Se 3.30 -3.80 1.66", "Se 3.30 -3.80 -1.66", "Se -4.98 -0.98 1.67", "Mo -3.33 -0.07 0.00", "Se -1.64 -0.98 1.59", "Se -1.64 -0.98 -1.59"], "landing_from_above": ["Bi 0.00 0.00 3.04", "Mo 3.39 -0.01 0.08", "Se 5.09 -0.98 1.66", "Se 4.94 -0.95 -1.67", "Se -3.34 1.93 1.70", "Se -3.25 1.88 -1.60", "Se 2.07 -1.20 1.96", "Se 1.58 -0.91 -1.35", "Mo -1.69 2.94 0.08", "Se 0.00 2.40 1.96", "Se 0.00 1.82 -1.35", "Se -1.70 4.90 1.66", "Mo 1.68 2.94 0.08", "Se 3.34 1.93 1.70", "Se 3.25 1.88 -1.60", "Mo -1.71 -2.93 0.08", "Se 0.00 -3.85 1.70", "Se 0.00 -3.75 -1.61", "Mo 1.71 -2.93 0.08", "Se 3.39 -3.92 1.66", "Se 3.30 -3.80 -1.66", "Se -5.09 -0.98 1.67", "Mo -3.39 -0.01 0.08", "Se -2.08 -1.20 1.97", "Se -1.58 -0.91 -1.35"], "deepest_minimum": ["Bi -0.06 0.03 0.00", "Mo 3.47 -0.07 0.00", "Se 5.07 -1.00 1.68", "Se 5.07 -1.00 -1.68", "Se -3.31 1.91 1.65", "Se -3.31 1.91 -1.65", "Se 1.90 -1.10 1.69", "Se 1.90 -1.10 -1.68", "Mo -1.71 2.98 0.00", "Se 0.02 2.20 1.70", "Se 0.02 2.20 -1.70", "Se -1.67 4.86 1.67", "Mo 1.67 3.04 0.00", "Se 3.28 1.90 1.63", "Se 3.28 1.90 -1.63", "Mo -1.81 -2.97 0.00", "Se 0.00 -3.79 1.62", "Se 0.00 -3.79 -1.62", "Mo 1.80 -2.97 0.00", "Se 3.40 -3.89 1.69", "Se 3.40 -3.89 -1.68", "Se -5.05 -0.98 1.67", "Mo -3.44 -0.01 0.00", "Se -1.90 -1.12 1.70", "Se -1.90 -1.12 -1.70"], "top_of_the_path": ["Bi 0.00 0.00 2.10", "Mo 3.44 -0.06 0.13", "Se 5.18 -1.01 1.67", "Se 4.95 -0.96 -1.66", "Se -3.34 1.93 1.73", "Se -3.22 1.86 -1.55", "Se 2.27 -1.31 2.03", "Se 1.61 -0.93 -1.28", "Mo -1.67 3.01 0.13", "Se 0.00 2.62 2.03", "Se 0.00 1.86 -1.28", "Se -1.72 4.99 1.67", "Mo 1.67 3.01 0.13", "Se 3.34 1.93 1.73", "Se 3.22 1.86 -1.55", "Mo -1.77 -2.95 0.13", "Se 0.00 -3.86 1.73", "Se 0.00 -3.72 -1.55", "Mo 1.77 -2.95 0.13", "Se 3.46 -3.98 1.67", "Se 3.30 -3.80 -1.66", "Se -5.18 -1.01 1.67", "Mo -3.44 -0.06 0.13", "Se -2.27 -1.31 2.03", "Se -1.61 -0.93 -1.28"]}, "run_times": ["relaxation with r²SCAN+rVV10 in our DFT code (3 atoms): 7 s on 8 vCPUs (AMD EPYC).", "starting structures, relaxed by the learned potential PET-MAD-S 1.6 (80 atoms): 45 s on 4 vCPUs (AMD EPYC).", "r²SCAN+rVV10 relaxations in our DFT code, with searches for lower electronic states, 25 runs (80 to 81 atoms): 198 to 1,351 s each on 16 vCPUs (AMD EPYC, AMD EPYC 9755).", "a search for resting places and paths, by the learned potential PET-MAD-S 1.6 (81 atoms): 252 s on 8 vCPUs (AMD EPYC).", "r²SCAN+rVV10 climbing elastic band in our DFT code, with a search for lower electronic states at its top (81 atoms): 4,262 s on 16 vCPUs (Intel Xeon).", "single points in our DFT code, with searches for lower electronic states, by r²SCAN+rVV10, rev-vdW-DF2, RPBE, 5 runs (1 to 81 atoms): 51 to 1,644 s each on 16 vCPUs (AMD EPYC, Intel Xeon).", "HSE06+rVV10 single point in our DFT code, started from r²SCAN+rVV10's, with searches for lower electronic states, 3 runs (81 atoms): 95 to 162 s each on one H100.", "single points in our DFT code, with searches for lower electronic states, by r²SCAN+rVV10 (80 atoms): 521 s on 16 vCPUs (Intel Xeon).", "HSE06+rVV10 single point in our DFT code, started from r²SCAN+rVV10's, with searches for lower electronic states, 2 runs (1 to 80 atoms): 17 to 81 s each on one H200.", "r²SCAN+rVV10 relaxation of the solid metal in our DFT code (2 atoms): 22 s on 8 vCPUs (AMD EPYC)."]}